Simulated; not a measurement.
{"formula": "Sc2TiVO6", "space_group": "R3", "property": "magnetic ground state among collinear orders", "method": {"name": "r²SCAN+U (U = 1.4 eV on Ti and 1 eV on V)", "program": "dft", "known_error": "On oxides and halides with a U in our tests, it told rightly whether a magnet has a net moment or is an antiferromagnet in 158 of 184, missed measured ordered moments by 0.3 μB on average, and gave an order to 10 of 11 that really have none. Its competing phases and elements may have used any of our builds. Put on one zero, their energies agreed within 0.13 meV per atom in nine of ten, but about one magnetic run in fifty ended in another state."}, "notes": ["The moments are spins alone, and a site's is that within a sphere whose radius is about 0.4 of its atom's shortest bond.", "In our tests on oxides, the gap in r²SCAN with a U missed measured ones by 0.5 eV on average, and was about as often too wide as too narrow."], "caution": "Some of these results are doubtful; see the notes after them.", "structure": {"cell": {"a": 5.223, "c": 14.041}, "sites": [["Sc", "3a", 0, 0, 0], ["Sc", "3a", 0, 0, 0.4963], ["Ti", "3a", 0, 0, 0.2061], ["V", "3a", 0, 0, 0.7032], ["O", "9b", 0.0361, 0.3413, 0.2702], ["O", "9b", 0.0448, 0.6725, 0.7746]], "relaxed_in": "r²SCAN+U (U = 1.4 eV on Ti and 1 eV on V)", "starting_structure": "a calculated one from the Alexandria database"}, "values": {"magnetic_order": "antiferromagnetic", "kind_of_order_is_decided_in_this_method": true, "net_moment_μB_per_formula_unit": 0.0, "site_moments_μB": {"Ti": [0.04, -0.04], "V": [2.08, -2.08]}, "list_of_orders": [{"order": "the ground state's order (spins opposed in 2/3 of the V–V pairs at 5.22 Å and 2/3 at 5.57 Å)", "energy_meV_per_magnetic_atom": -3.9}, {"order": "spins opposed in none of the V–V pairs at 5.22 Å and all at 5.57 Å", "energy_meV_per_magnetic_atom": -2.9}, {"order": "spins opposed in 2/3 of the V–V pairs at 5.22 Å and 1/3 at 5.57 Å", "energy_meV_per_magnetic_atom": -2.0}, {"order": "parallel spins", "energy_meV_per_magnetic_atom": 0}]}, "ground_state": {"method": "r²SCAN+U", "program": "dft", "energy_above_hull_meV_per_atom": 31}, "notes_on_the_results": {"notes": ["By their coarse meshes of k-points, the list's energies can be several meV off.", "Spins are opposed in 2/3 of the V–V pairs at 5.22 Å and in 2/3 at 5.57 Å. The spins form alternating (012) layers, 3.8 Å apart.", "This is the lowest state found from five collinear starts. The list's distances and energies, per V, are from rougher runs with fewer k-points, on the structure relaxed from parallel spins. With the full k-points, and relaxed only where that promised a gain, this state lies 4.0 meV per V below parallel spins. Relaxing this order promised next to no gain, so its structure is the one to which the parallel start relaxed. The list leaves out the state without moments, which lies at +2396."]}}